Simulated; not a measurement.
{"film": "amorphous In–Ga–Zn oxide (In:Ga:Zn = 4:2:3)", "defect": "an added water molecule", "series": "Water molecules in amorphous In–Ga–Zn oxide (In:Ga:Zn = 4:2:3), from site to site", "method": "Plane-wave PAW DFT in our DFT code, at the one k-point (¼, ¼, ¼) and at the film's own fixed lattice. r²SCAN found the structures, with the middle of a smooth cutoff at 330 eV in the searches and then at 540 eV. HSE06, DD-PBE0 and HISS are single points at those structures, at 510 eV. DD-PBE0 has 1/ε∞ = 0.267 of exact exchange, by the film's calculated ε∞, and HISS is a double range-separated hybrid. An even number of electrons was relaxed without spin, and then tested for a lower magnetic state in r²SCAN, but not in the hybrids. \"HSE06, relaxed\" is no single point, but has each structure converged again in HSE06. At each charge DFT relaxed starting structures about the site. Where a first round of those gave a form of the wanted sort, with an even number of electrons, a learned potential proposed more. The lowest form of that sort was taken, which needn't be the lowest in the cell. Where hops were searched, it then settled, step by step, into any lower minimum that it reaches with its charge kept, either over less than 0.2 eV or, if that minimum is no hop away, by a way no higher than its lowest hop. The film wasn't annealed about it. Only the neutral molecule was searched, whole or split into two hydroxyls. For those, each H in turn was also tried on every O within 6 Å of the chosen one, so they needn't be neighbours. The first starts lay within about 3.5 Å of the chosen O, and were followed wherever they relaxed to. No dispersion correction was added, which would lower a molecule's energy in the film. Its turning and rattling are treated as harmonic vibrations, which is crude in a wide void. A formation energy counts from the free molecule at rest. The edges are from a 2×2×2 mesh through Γ. Electrons that spread over more than a quarter of the atoms are the band's, and give no value. Atoms' charges and spins, lengths and harmonic wavenumbers are r²SCAN's, the last with all but the defect's own atoms held. A free energy adds the ideal gases, those atoms' modes and an O₂'s spin states, less the chosen O's three modes for each O of the film that those atoms include or replace, and no other change in the film's vibrations or edges. To see whether the glass itself had relaxed, each of r²SCAN's forms was undone and relaxed, which can miss a gain. A form one hop away wasn't, and may include one. It's the end of a hop that was recorded, and others may end lower. In, Ga and Zn count as bonded to O, F or N within 2.65, 2.35 and 2.5 Å, and to Cl within 0.35 more. Two anions are bonded within 2.1 Å, or 2.3 with Cl. A metal's count of O leaves out an added O₂. Its bond to O is broken or made if it passes that length by 0.15 Å on both sides. Coordinates are in Å from the middle of the defect's anions, or from the O that has most of a lone hole, as are a form's distances to the chosen site and to other forms. The film's change leaves out any atom that is added or taken out, with its bonds.", "film's_making": "The film is modelled by 6 cubic, periodic and stoichiometric cells of 168 atoms, with no surface and no hydrogen of their own. A learned potential cooled each from a melt, at 10 K/ps from 1,900 to 700 K, at no pressure. 2 more of this film's cells were dropped for beginning to crystallise. r²SCAN relaxed the cells to zero pressure, though a cube keeps a shear stress of about 1 GPa, and aged them: it put a vacancy (neutral, and +2) or a proton at each O, or a hydride beside each metal atom, relaxed, undid that and relaxed again, and kept any form that was over 0.04 eV lower with no O–O or metal–metal bond. A wider search can still find lower ones. A sputtered or ALD film isn't made so, and its structure may differ.", "known_errors": "At 30 sites of ten such defects in three compositions, r²SCAN's search was repeated with up to twice the starts and other random shakes. Of their 55 forms, 51 kept their energy within 0.05 eV. The other four differed by 0.3 to 0.5 eV (20 to 35% of r²SCAN's mean gap), two each way, so a search can miss a lower form. In cells four times as large, relaxed again in r²SCAN at the lower cutoff and with no new search, 55 formation energies moved by 0.13 eV, and 39 levels by 0.12 (root mean squares; both about 9% of that gap). Those of charged added O, of two holes and of two trapped electrons moved by up to 0.5. At the same structures, 16 r²SCAN levels differed in VASP by 0.04 eV, and 47 formation energies by 0.08 (root mean squares; 3 and 6% of that gap).", "lab_check": "No energy or level of this defect in an amorphous film was compared with a measurement, so those and their trends with composition are unchecked. In crystals, the enthalpies of making Zn(OH)₂, GaOOH and In(OH)₃ from their metals' oxides and water vapour were compared with measured ones, at 298 K and with r²SCAN's harmonic modes. HSE06's were 20% off (0.14 eV for each H₂O; a root mean square), within our bar of 0.2 eV, DD-PBE0's 19%, HISS's 18% and r²SCAN's 6%. HSE06's changes between metals were off by 97% of the measured changes (0.2 eV), which misses our bar of 50%, mostly as it binds GaOOH's water too weakly. The other hybrids' were about as far off, and r²SCAN's by 25%.", "cell": {"atoms": "In32 Ga16 Zn24 O96", "side_Å": 13.03, "film's_density_g/cm³": 6.04}, "site": "cell 6, site 145, an O that was chosen beside its cell's widest void", "cell's_gap_eV": {"r²SCAN": 1.01, "HSE06": 2.14, "DD-PBE0": 3.0, "HISS": 3.04, "HSE06, relaxed": 2.21}, "charges": [{"charge": "0", "starting_structures": "171", "it_is": "two hydroxyls", "its_anions": [{"atom": "O", "its_metals_(and_how_many_O_each_has)": "In at 2.21 Å (6 O), In at 2.24 Å (5 O), Zn at 2.44 Å (5 O)", "Bader_charge_e": -1.3}, {"atom": "O", "its_metals_(and_how_many_O_each_has)": "In at 2.17 Å (6 O), In at 2.21 Å (5 O)", "Bader_charge_e": -1.28}], "hydrogen": [{"nearest_O_Å": 0.969, "next_O_Å": 2.1, "between_those_O_Å": 2.86, "nearest_O's_metals": "In at 2.17 Å (6 O), In at 2.21 Å (5 O)", "other_H_Å": 4.778, "Bader_charge_e": 0.59}, {"nearest_O_Å": 0.994, "next_O_Å": 1.73, "between_those_O_Å": 2.7, "nearest_O's_metals": "In at 2.21 Å (6 O), In at 2.24 Å (5 O), Zn at 2.44 Å (5 O)", "other_H_Å": 4.778, "Bader_charge_e": 0.62}], "from_the_chosen_site_Å": 3.31, "film's_change": {"furthest_move": "O by 0.78 Å", "move_over_0.5_Å": "2 O and 1 Zn", "bonds_broken": "2 In–O", "bonds_made": "3 In–O and 1 Zn–O"}, "atoms_within_3.5_Å_xyz": "O 0.09 -0.96 -0.04; H -0.54 -0.12 -1.42; In 1.59 0.51 0.36; In -1.12 -0.77 1.69; O 0.38 2.14 -0.55; O -0.89 0.12 -2.31; O 0.89 -0.12 2.31; O 2.03 0.60 -1.90; O -2.85 -0.60 0.44; In 0.60 -2.98 -0.55; Zn -3.00 0.72 -0.96; H 1.06 0.50 3.05; Ga -0.69 3.26 0.47; O -2.41 2.40 0.17; O 3.41 -0.69 0.21; Ga 1.54 2.41 -1.99", "its_own_atoms'_wavenumbers_cm⁻¹": [3674, 3146, 1070, 893, 859, 581, 411, 372, 369, 344, 282, 174], "formation_energy_eV": {"r²SCAN": -1.47, "HSE06": -1.01, "DD-PBE0": -1.03, "HISS": -1.04, "HSE06, relaxed": -0.99}, "to_add_for_a_free_energy_eV": {"against": "0.01 bar of H₂O", "100 °C": 0.82}, "lowest_form_of_the_other_sort": {"it_is": "a whole molecule", "its_anions": [{"atom": "O", "its_metals_(and_how_many_O_each_has)": "In at 2.34 Å (6 O), In at 2.50 Å (5 O)", "Bader_charge_e": -1.31}], "hydrogen": [{"nearest_O_Å": 1.061, "next_O_Å": 1.45, "between_those_O_Å": 2.5, "nearest_O's_metals": "In at 2.34 Å (6 O), In at 2.50 Å (5 O)", "other_H_Å": 1.629, "Bader_charge_e": 0.64}, {"nearest_O_Å": 0.996, "next_O_Å": 1.74, "between_those_O_Å": 2.71, "nearest_O's_metals": "In at 2.34 Å (6 O), In at 2.50 Å (5 O)", "other_H_Å": 1.629, "Bader_charge_e": 0.63}], "from_the_chosen_site_Å": 2.36, "film's_change": {"furthest_move": "O by 0.68 Å", "move_over_0.5_Å": "2 O", "bonds_broken": "1 In–O", "bonds_made": "1 In–O"}, "atoms_within_3.5_Å_xyz": "O 0.00 0.00 0.00; H 0.64 -0.09 0.76; H -0.21 1.04 -0.06; In 0.98 -0.23 -2.11; O -0.50 2.43 -0.31; In -1.85 -1.55 -0.66; O 2.02 -0.04 1.82; O -0.37 -1.83 -2.06; O -2.76 -0.20 0.63; O 2.47 0.98 -1.08; Ga -2.09 0.15 2.30; Zn 2.63 1.49 0.81; O -0.89 1.46 2.68; O -0.18 1.42 -2.91; Ga -1.34 2.49 -1.96", "its_own_atoms'_wavenumbers_cm⁻¹": [3130, 2020, 1676, 1135, 920, 887, 358, 285, 207], "formation_energy_eV": {"r²SCAN": -1.02, "HSE06": -0.64, "DD-PBE0": -0.66, "HISS": -0.73, "HSE06, relaxed": -0.63}, "to_add_for_a_free_energy_eV": {"against": "0.01 bar of H₂O", "100 °C": 0.81}}}], "two_hydroxyls_over_the_whole_molecule_eV": {"r²SCAN": -0.45, "HSE06": -0.37, "DD-PBE0": -0.37, "HISS": -0.31, "HSE06, relaxed": -0.36}, "note_on_the_runs": "A run of rough relaxations has up to four, with the time of all and the steps of the longest.", "run_times": ["rough r²SCAN relaxations of a search, in our DFT code, 46 runs (168 to 171 atoms): 292 to 2,417 s each on 4 vCPUs (AMD EPYC, Intel Xeon).", "relaxations with a learned potential, and not DFT (171 atoms): 9 s on one shared H100.", "r²SCAN relaxation and single point, in our DFT code, 3 runs (168 to 171 atoms): 194 to 946 s each on 8 vCPUs (AMD EPYC, Intel Xeon).", "single points in HSE06, DD-PBE0, HISS, with the search for lower states, in our DFT code, 2 runs (171 atoms): 45 to 51 s each on one H100.", "HSE06 relaxation and single point, in our DFT code, 3 runs (168 to 171 atoms): 24 to 31 s each on one H100.", "r²SCAN force constants by finite differences, in our DFT code, 3 runs (168 to 171 atoms): 440 to 1,475 s each on 8 vCPUs (Intel Xeon).", "the molecule H₂O in each method, with its modes, in our DFT code (3 atoms): 161 s on 8 vCPUs (AMD EPYC).", "rough r²SCAN relaxations of a search, in our DFT code (168 atoms): 51 s on 8 vCPUs (AMD EPYC).", "single points in HSE06, DD-PBE0, HISS, with the search for lower states, in our DFT code (168 atoms): 53 s on one H200.", "single points in r²SCAN, HSE06, DD-PBE0, HISS, with the search for lower states, in our DFT code (168 atoms): 136 s on one H200.", "single points in HSE06, with the search for lower states, in our DFT code (168 atoms): 36 s on one H200."]}